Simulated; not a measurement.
{"material": "amorphous Al₂Zr₂O₇ on monolayer MoTe₂", "family": "amorphous insulators on monolayer channels", "design": {"channel": "MoTe2", "host": "Zr", "guest": "Al", "share": 0.5, "nitrogen": 0}, "what": "one cell of amorphous Al₂Zr₂O₇", "formula": "Al20Zr20O70", "method": "Quenched from the melt with the learned potential PET-MAD, which also gave the vibrations, and relaxed with its cell in r²SCAN (our DFT code). The gap with vibrations is from one snapshot, so its difference from the gap at rest is noisy. A gap is at Γ. It passes over one filled level for every 20 anions, and up to as many empty ones that are spread over fewer than ten atoms. The optical permittivity is from r²SCAN in VASP.", "check_against_measurements": {"summary": "This method failed its check, against 20 barriers for holes by photoemission on MoS₂ and WS₂ of one or more layers. A change of insulator was 1.31 eV off (root mean square), where 0.5 was allowed and predicting no change gives 1.28. The values were 1.0 eV off, and the worst, one each of TiO₂ and ZnO, 2.5 eV. Three changes of channel on silica were 0.95 eV off, against 0.57. Six conduction edges by internal photoemission were from 0.4 eV too low to 1.4 eV too high. These figures are from before hydrogen was tethered to the anions in the melt. The channel's gap, which the barrier for electrons subtracts, is unchecked, as are the density, the permittivity and the bonds.", "properties": {}}, "caveats": ["By our own rule, a cell is partly crystallised if its cations' strongest Bragg peak is over half a perfect crystal's. Glassy ones have 0.15 to 0.4 of it, and some lie between.", "The hybrid's gaps of these glasses can miss those of real films by about 2 eV either way. Silica's is 9.9 eV against a measured 8.9 (Afanas'ev and Stesmans, 2000)."], "quench_ps": 13.8, "partly_crystallised": false, "density_g_cm3": 4.163, "optical_permittivity_zz": 3.612, "gap_ev": {"r2scan": 4.289, "hse06": 5.397, "dielectric_dependent_pbe0": 6.432, "dielectric_dependent_pbe0_with_vibrations": 6.306}, "cations": {"Al": {"anions_around": 4.35, "median_bond_angstrom": 1.788}, "Zr": {"anions_around": 6.25, "median_bond_angstrom": 2.123}}, "largest_force_left_ev_angstrom": 0.035, "structure_from_learned_potential": {"lattice_angstrom": [[11.213, 0.0, 0.0], [0.0, 11.213, 0.0], [0.0, 0.0, 11.213]], "sites_fractional": [["O", 0.8778, 0.0915, 0.8315], ["Zr", 0.0266, 0.0406, 0.7523], ["O", 0.7845, 0.2361, 0.6515], ["O", 0.5164, 0.6219, 0.8294], ["O", 0.3566, 0.3633, 0.0039], ["Zr", 0.2522, 0.2144, 0.946], ["Zr", 0.8086, 0.0256, 0.9975], ["Zr", 0.1825, 0.2918, 0.2304], ["Zr", 0.7287, 0.2228, 0.8206], ["O", 0.1342, 0.1775, 0.6408], ["Al", 0.4972, 0.159, 0.722], ["O", 0.0881, 0.7477, 0.4835], ["O", 0.8674, 0.6882, 0.1335], ["O", 0.2408, 0.704, 0.1647], ["O", 0.6542, 0.6209, 0.2502], ["O", 0.2867, 0.8549, 0.4939], ["Al", 0.8474, 0.1401, 0.5421], ["O", 0.7917, 0.3898, 0.2285], ["O", 0.0018, 0.3123, 0.2526], ["O", 0.3087, 0.6843, 0.9248], ["Al", 0.7722, 0.7576, 0.0146], ["Al", 0.3912, 0.731, 0.7962], ["Al", 0.4836, 0.2394, 0.2833], ["O", 0.4292, 0.7235, 0.3052], ["O", 0.4666, 0.5851, 0.1064], ["O", 0.2942, 0.6003, 0.4968], ["O", 0.9536, 0.0383, 0.5914], ["Al", 0.5773, 0.0706, 0.4937], ["O", 0.1491, 0.0661, 0.9025], ["O", 0.5834, 0.9102, 0.4469], ["Zr", 0.3033, 0.4334, 0.4365], ["Al", 0.9599, 0.8162, 0.1399], ["O", 0.1425, 0.3495, 0.4223], ["O", 0.4842, 0.8624, 0.1574], ["O", 0.1257, 0.0984, 0.3954], ["Zr", 0.7052, 0.0057, 0.2663], ["O", 0.7702, 0.8298, 0.3436], ["Al", 0.7793, 0.489, 0.9326], ["O", 0.6205, 0.6893, 0.4913], ["O", 0.502, 0.0178, 0.6298], ["Al", 0.9582, 0.6613, 0.4895], ["O", 0.9384, 0.2556, 0.4815], ["O", 0.3489, 0.1768, 0.77], ["O", 0.5402, 0.3737, 0.3593], ["Zr", 0.1416, 0.9245, 0.3909], ["Al", 0.3321, 0.8267, 0.1887], ["Al", 0.0898, 0.2122, 0.4939], ["Al", 0.2223, 0.7238, 0.5638], ["O", 0.7456, 0.4049, 0.8073], ["O", 0.6216, 0.7328, 0.0441], ["O", 0.6376, 0.0164, 0.081], ["Zr", 0.598, 0.6145, 0.6576], ["O", 0.4214, 0.1336, 0.9948], ["Al", 0.6036, 0.3545, 0.5059], ["Zr", 0.9096, 0.411, 0.3794], ["O", 0.9673, 0.5083, 0.5357], ["O", 0.8997, 0.4163, 0.9983], ["O", 0.2434, 0.4585, 0.2291], ["O", 0.6884, 0.8331, 0.6732], ["O", 0.0547, 0.8329, 0.0156], ["O", 0.7551, 0.3971, 0.4772], ["O", 0.8975, 0.6043, 0.3535], ["O", 0.9712, 0.0887, 0.0648], ["Zr", 0.2806, 0.5625, 0.0792], ["Al", 0.7203, 0.8177, 0.5031], ["O", 0.5424, 0.2907, 0.1437], ["O", 0.1963, 0.3422, 0.8212], ["O", 0.9747, 0.3656, 0.7519], ["O", 0.8072, 0.1292, 0.2186], ["O", 0.5528, 0.2706, 0.8445], ["Zr", 0.631, 0.4437, 0.2032], ["O", 0.3187, 0.3513, 0.5834], ["Al", 0.7937, 0.6887, 0.2755], ["Zr", 0.1284, 0.7279, 0.8744], ["O", 0.7764, 0.5924, 0.6788], ["O", 0.0158, 0.8609, 0.7719], ["Zr", 0.9096, 0.2596, 0.1069], ["O", 0.5555, 0.2172, 0.5703], ["O", 0.0985, 0.3103, 0.0339], ["O", 0.8197, 0.8934, 0.1221], ["O", 0.8649, 0.7658, 0.5602], ["Zr", 0.8588, 0.7507, 0.7533], ["O", 0.2368, 0.739, 0.7212], ["O", 0.1252, 0.5706, 0.9821], ["Al", 0.5585, 0.6039, 0.9761], ["O", 0.0368, 0.8982, 0.2438], ["Zr", 0.4573, 0.7851, 0.4675], ["O", 0.3018, 0.9145, 0.0421], ["O", 0.7371, 0.0664, 0.4628], ["O", 0.7674, 0.2118, 0.9963], ["O", 0.7985, 0.8642, 0.8976], ["O", 0.6478, 0.4783, 0.0189], ["Zr", 0.4788, 0.9645, 0.0033], ["Al", 0.49, 0.2791, 0.9922], ["Zr", 0.8472, 0.4225, 0.6504], ["Al", 0.2503, 0.2689, 0.6928], ["O", 0.0009, 0.6276, 0.7975], ["Al", 0.578, 0.927, 0.7349], ["O", 0.2211, 0.1484, 0.1251], ["O", 0.5498, 0.4623, 0.6003], ["O", 0.4748, 0.8688, 0.8434], ["O", 0.7875, 0.642, 0.9049], ["O", 0.3372, 0.2641, 0.3232], ["Zr", 0.1437, 0.9904, 0.0893], ["Al", 0.5367, 0.7119, 0.1856], ["O", 0.2573, 0.9401, 0.2628], ["O", 0.551, 0.1097, 0.3344], ["Zr", 0.0539, 0.4301, 0.8948], ["O", 0.6205, 0.0619, 0.8119], ["O", 0.4541, 0.737, 0.6458]]}, "structure_after_r2scan": {"lattice_angstrom": [[11.5, 0.07, 0.114], [0.07, 10.867, 0.069], [0.114, 0.069, 11.122]], "sites_fractional": [["O", 0.8759, 0.0886, 0.8228], ["Zr", 0.0343, 0.0434, 0.7584], ["O", 0.7761, 0.2303, 0.6464], ["O", 0.5219, 0.625, 0.8308], ["O", 0.3484, 0.37, 0.0011], ["Zr", 0.2425, 0.2201, 0.9424], ["Zr", 0.8212, 0.0297, 0.0021], ["Zr", 0.1884, 0.2554, 0.2697], ["Zr", 0.7253, 0.2197, 0.8202], ["O", 0.1455, 0.1686, 0.6466], ["Al", 0.4961, 0.1916, 0.7334], ["O", 0.0885, 0.7457, 0.4886], ["O", 0.8596, 0.6805, 0.1347], ["O", 0.2424, 0.6916, 0.1744], ["O", 0.6498, 0.6246, 0.2594], ["O", 0.2801, 0.8583, 0.4934], ["Al", 0.8458, 0.1285, 0.5463], ["O", 0.7955, 0.3924, 0.218], ["O", 0.0114, 0.3207, 0.2469], ["O", 0.3113, 0.6752, 0.9265], ["Al", 0.769, 0.7571, 0.0172], ["Al", 0.3904, 0.7265, 0.7949], ["Al", 0.4889, 0.2468, 0.2914], ["O", 0.4271, 0.7317, 0.3177], ["O", 0.4658, 0.5837, 0.1126], ["O", 0.2766, 0.5882, 0.5054], ["O", 0.9765, 0.0514, 0.5788], ["Al", 0.582, 0.0728, 0.4876], ["O", 0.1524, 0.0611, 0.8972], ["O", 0.5541, 0.9505, 0.3758], ["Zr", 0.3061, 0.4307, 0.4367], ["Al", 0.9553, 0.8078, 0.1429], ["O", 0.1522, 0.3307, 0.4455], ["O", 0.472, 0.8604, 0.1523], ["O", 0.1201, 0.1039, 0.385], ["Zr", 0.6966, 0.0048, 0.25], ["O", 0.7686, 0.8415, 0.3444], ["Al", 0.7766, 0.487, 0.9316], ["O", 0.6264, 0.7346, 0.4979], ["O", 0.5075, 0.9739, 0.5938], ["Al", 0.958, 0.6627, 0.4907], ["O", 0.9292, 0.2531, 0.4774], ["O", 0.3507, 0.1784, 0.7727], ["O", 0.5193, 0.3932, 0.3648], ["Zr", 0.1341, 0.9183, 0.3934], ["Al", 0.3291, 0.8175, 0.1989], ["Al", 0.0735, 0.1945, 0.5096], ["Al", 0.2227, 0.7235, 0.5672], ["O", 0.7454, 0.4029, 0.8053], ["O", 0.6207, 0.736, 0.0484], ["O", 0.6342, 0.0159, 0.074], ["Zr", 0.6078, 0.6316, 0.6586], ["O", 0.4128, 0.1361, 0.0015], ["Al", 0.5993, 0.3555, 0.502], ["Zr", 0.904, 0.4111, 0.3694], ["O", 0.9627, 0.5027, 0.5286], ["O", 0.9015, 0.4262, 0.9919], ["O", 0.2537, 0.4307, 0.2412], ["O", 0.6939, 0.8321, 0.6918], ["O", 0.0529, 0.8242, 0.0195], ["O", 0.7477, 0.3941, 0.4615], ["O", 0.8923, 0.613, 0.3558], ["O", 0.9772, 0.0806, 0.0603], ["Zr", 0.2804, 0.5453, 0.0849], ["Al", 0.7426, 0.8459, 0.5112], ["O", 0.536, 0.2979, 0.1461], ["O", 0.1972, 0.351, 0.8075], ["O", 0.9667, 0.3562, 0.7393], ["O", 0.8107, 0.1258, 0.2056], ["O", 0.5513, 0.2847, 0.8555], ["Zr", 0.6348, 0.4447, 0.2063], ["O", 0.3452, 0.3437, 0.5826], ["Al", 0.7858, 0.6944, 0.2799], ["Zr", 0.1356, 0.7213, 0.8813], ["O", 0.7847, 0.5963, 0.6732], ["O", 0.0202, 0.8619, 0.7717], ["Zr", 0.9217, 0.2677, 0.1006], ["O", 0.5535, 0.2139, 0.5787], ["O", 0.0802, 0.2963, 1.0], ["O", 0.8165, 0.8897, 0.1252], ["O", 0.8751, 0.7794, 0.5641], ["Zr", 0.8642, 0.7531, 0.759], ["O", 0.239, 0.7395, 0.7249], ["O", 0.1322, 0.5589, 0.9847], ["Al", 0.556, 0.6071, 0.9802], ["O", 0.0317, 0.884, 0.2501], ["Zr", 0.4628, 0.8224, 0.4719], ["O", 0.297, 0.909, 0.0373], ["O", 0.7375, 0.0211, 0.5052], ["O", 0.7771, 0.2173, 0.9904], ["O", 0.8095, 0.8669, 0.903], ["O", 0.6497, 0.4813, 0.0229], ["Zr", 0.4717, 0.9631, 0.0008], ["Al", 0.4791, 0.2835, 0.9989], ["Zr", 0.84, 0.4179, 0.64], ["Al", 0.2567, 0.2691, 0.6843], ["O", 0.0075, 0.6226, 0.8016], ["Al", 0.5717, 0.9261, 0.7284], ["O", 0.2061, 0.1505, 0.1216], ["O", 0.5749, 0.4701, 0.605], ["O", 0.4693, 0.8705, 0.8396], ["O", 0.7851, 0.6437, 0.9016], ["O", 0.3485, 0.2241, 0.3341], ["Zr", 0.1437, 0.9805, 0.0895], ["Al", 0.5311, 0.7123, 0.1941], ["O", 0.2456, 0.9372, 0.2595], ["O", 0.6058, 0.164, 0.3498], ["Zr", 0.0476, 0.4342, 0.8746], ["O", 0.6005, 0.0731, 0.7892], ["O", 0.4502, 0.7327, 0.6421]]}, "run_times": ["r²SCAN and HSE06 on the channel in our DFT code, 2 runs (3 to 12 atoms): 17 to 235 s each on 16 vCPUs (AMD EPYC, Intel Xeon).", "melt, quench and vibrations of the glass with PET-MAD, 6 runs (110 atoms): 1,083 to 4,447 s each on 4 vCPUs (AMD EPYC, Intel Xeon).", "r²SCAN relaxation of the glass in our DFT code, 6 runs (110 atoms): 102 to 348 s each on 16 vCPUs (AMD EPYC, Intel Xeon).", "levels of the glass in our DFT code, once with HSE06 and twice with dielectric-dependent PBE0, 6 runs (110 atoms): 188 to 1,112 s each on 16 vCPUs (AMD EPYC, Intel Xeon).", "melt and quench of the film with PET-MAD, 16 runs (166 atoms): 1,392 to 5,990 s each on 4 vCPUs (AMD EPYC, Intel Xeon).", "relaxation of the sheet on the film with PET-MAD and D3, 16 runs (202 atoms): 452 to 1,607 s each on 4 vCPUs (AMD EPYC).", "r²SCAN+rVV10 relaxation of the stack in our DFT code, 16 runs (202 atoms): 108 to 509 s each on 16 vCPUs (AMD EPYC, Intel Xeon)."]}